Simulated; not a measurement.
{"formula": "ZnF2", "space_group": "Cmce", "property": "refractive index and optical absorption", "method": {"name": "r²SCAN+rVV10 by independent particles, moved to HSE06's gap, without excitons, local fields, phonons or spin–orbit coupling", "program": "dft", "known_error": "In our tests on 54 crystals with direct gaps over 1.2 eV, it missed the refractive index measured below the gap by 3% on average, while Abbe numbers were about a quarter too high, and absorption near the edge was often only half the measured."}, "notes": ["Local fields would lower the index and the absorption most for light polarised perpendicular to its layers. In our tests on four layered semiconductors, that index less the one within the layers was 0.2 to 0.6 too high, so a large birefringence may be half the real one, and a small one many times too small or of the wrong sign.", "The onsets rest on HSE06's gap, which is too narrow in such halides, and leave out excitons, which lower a real edge and so take back part of that error. In our tests on five, that gap lay from 1.5 eV under the measured edge of absorption to 0.3 above it.", "The remaining notes are on the crystal's structure and ground state.", "The gap of a halide in r²SCAN+rVV10 is typically 25 to 35% too narrow, by our tests."], "caution": "The crystal's structure or ground state is in some doubt; see the notes after the results.", "structure": {"cell": {"a": 3.147, "b": 5.354, "c": 8.473}, "sites": [["Zn", "4a", 0, 0, 0], ["F", "8f", 0, 0.1657, 0.3869]], "relaxed_in": "r²SCAN+rVV10", "starting_structure": "a calculated one from the Open Quantum Materials Database"}, "values": {"refractive_index_at_long_wavelengths": 1.49, "electronic_permittivity": 2.23, "refractive_index_at_589_nm": 1.5, "refractive_index_at_589_nm_by_polarisation": {"along a": 1.52, "along b": 1.52, "along c": 1.46}, "birefringence_at_long_wavelengths": 0.054, "birefringence_at_589_nm": 0.056, "abbe_number": 88, "onset_of_direct_absorption_at_1_per_μm_eV": 7.27, "onset_above_band_gap_eV": 0.74, "onset_of_direct_absorption_at_10_per_μm_eV": 8.35, "direct_absorption_at_589_nm_per_μm": 0, "efficiency_of_an_ideal_solar_cell_0.5_μm_thick_by_direct_absorption_percent": 0.0}, "measured": ["Measured on ZnF2 (rutile, P42/mnm): refractive index 1.497 (single crystal).", "Measured on ZnF2 (P42/mnm): refractive index 1.495 (at 589 nm, in the basal plane).", "Measured on ZnF2 (P42/mnm): refractive index 1.525 (at 589 nm, along c).", "Measured on ZnF2 (P42/mnm): refractive index 1.529 (powder, at 589 nm, along c, grain immersion in white light)."], "ground_state": {"method": "r²SCAN+rVV10", "program": "dft", "energy_above_hull_meV_per_atom": 101, "magnetic_order": "none"}, "notes_on_the_results": {"notes": ["Every transition is moved up by 1.91 eV, which makes the least direct gap 6.54 eV, as in HSE06. That is also its band gap, to within 0.02 eV.", "The transition across r²SCAN+rVV10's least direct gap, at Γ, is forbidden or nearly so: its Kane energy 2|p|²/m is under 0.01 eV. The first transition at that point whose mean Kane energy is 1 eV or more lies 0.98 eV higher.", "Direct absorption that is under 1 per μm, but can still matter in a thick piece, begins at the least direct gap of 6.54 eV.", "Some polarisation reaches 1 per μm at 7.11 eV, and at 7.49 eV all of them do, a spread of 0.37 eV. By axis, it is first reached at 7.11 eV along a, 7.26 eV along b and 7.49 eV along c.", "Up to 14 eV, the mean ε₂, smoothed by 0.1 eV, has a peak of 2.3 at 13.7 eV.", "The remaining notes are on the crystal's structure and ground state.", "The crystal lies 101 meV per atom above another structure of this formula, a measured one (COD 2103615) in space group P4_2/mnm."]}, "run_times": {"this_property": ["HSE06 single point with band energies (6 atoms, 72 k-points, bands at 3 k-points): 8 s on 16 vCPUs (Intel Xeon).", "r²SCAN+rVV10 single point with independent-particle optics (6 atoms, 252 k-points, 43 bands, k·p interpolation between the k-points): 46 s on 4 vCPUs (Intel Xeon).", "r²SCAN+rVV10 single point with independent-particle optics (6 atoms, 252 k-points, 1 k-point for the optics, 12 empty bands): 17 s on 4 vCPUs (Intel Xeon).", "Together these used 6.3 vCPU-minutes."]}}